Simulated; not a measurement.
{"material": "perovskite SrHfO₃ with 2 Bi for Sr and 1 Sr vacancy in 8 formula units, in the lowest arrangement found, stress-free", "wanted": "its permittivity, soft modes and gap, as a capacitor's dielectric", "series": ["perovskite SrMO₃ with 2 Bi for Sr and 1 Sr vacancy in 8 formula units, in the lowest arrangement found, stress-free: M changes", "perovskite SrHfO₃ with 2 M for Sr and 1 Sr vacancy in 8 formula units, in the lowest arrangement found, stress-free: M changes", "perovskite AHfO₃ with 2 Bi for A and 1 A vacancy in 8 formula units, in the lowest arrangement found, stress-free: A changes"], "method": "Plane-wave PAW DFT in VASP 6.6.1 (a patched build, r10), at 0 K and without spin, in a neutral periodic cell, Sr₅Bi₂Hf₈O₂₄. It has a cutoff of 600 eV, mostly the GW potentials, a correction for Pulay stress, and 8 k-points, moved a quarter of a step off Γ. The learned potential PET-MAD relaxed all 6 distinct arrangements of the added and missing atoms. It then searched for distortions from 190 shaken starts, and PBEsol relaxed its lowest 6 minima and went on from the lowest. The arrangements had two searches, of which the second and longer favoured symmetric ones, and replaced the first only if PBEsol put it 3 meV per formula unit lower. Each functional relaxed the atoms and the lattice itself, and went on downhill wherever a vibration at Γ was unstable, alone or with a strain, whose stiffness was taken from the learned potential. So only distortions with this cell's period were tried. Force constants are by central differences: along all 114 directions in PBEsol, and along the soft and polar ones (22 in r²SCAN+rVV10 and 19 in the LDA) in the others, with PBEsol's between the rest. Optical permittivities and Born charges are by perturbation theory, which VASP doesn't have for meta-GGAs. So each permittivity that is labelled r²SCAN+rVV10 has that functional's structure and forces, but PBEsol's optical part and Born charges on that structure. For fields of 1 MV/cm, the atoms are relaxed at fixed strain under the field's forces on their zero-field Born charges, with the symmetry that the field leaves. Gaps are on a finer mesh through Γ. A hybrid's is for the r²SCAN+rVV10 structure, as PBEsol's gap there plus the hybrid's change from it on a coarse mesh. The dielectric-dependent hybrid is PBE0 with its share of exact exchange set to 1 over PBEsol's mean optical permittivity there.", "definitions": "Permittivities are relative and at fixed strain, for one domain with classical ions at 0 K, and have no part from moving walls, hopping defects or carriers. a, b and c are the conventional axes of the ideal perovskite structure, as this cell deforms them. Where it shears them, values along a, b and c are along the three perpendicular directions that lie nearest to them. A mean is a third of the trace. A numerical range is for every force constant being 0.1 eV/Å² stiffer or softer, and a permittivity is given as over a value where a direction that carries a dipole is too flat to resolve. The permittivity between two fields is the change in electric displacement over the change in field, each applied to the relaxed cell. An axis's soft mode is the lowest transverse vibration that gives at least a tenth of the ions' permittivity along it, or else the one that gives most. Where several give about a tenth, a slight change in the forces can change which that is. A negative frequency is an imaginary one. A polar distortion is one that allows a polarisation which the ions on their ideal sites wouldn't, and may be only a dopant's off-centring. Shifts are from the nearest ideal sites, less the anions' mean shift. Their polarisation has no part from the electrons, and includes that of the atoms that move around a dopant or vacancy, which isn't ferroelectricity. Space groups hold within 0.012 Å, and coordinations are Hoppe's effective ones. A cell's framework is the bonds of the cations on Hf's sites, up to 1.3 times each one's mean length. The cell counts as its phase while it keeps most of the ideal framework's bonds, gains few others, and keeps roughly its shape, so it may be tilted, distorted, or rebuilt around a dopant.", "known_errors": ["Against measurements, where the first method is judged by marks that were set beforehand. In these checks alone, a cell with any polar distortion counts as having a 1/ε of 0, since none of the measured crystals is ferroelectric.", "1/ε of zirconates, hafnates, scandates and like perovskites at room temperature, in r²SCAN+rVV10, PBEsol and the LDA: 22 values are off by a mean 10%, 13% and 11%, or with signs −2.5%, −8% and −2.3% (mark 20%). That passes.", "1/ε between undoped oxides or their axes, in r²SCAN+rVV10, PBEsol and the LDA: 20 changes are off by 23%, 24% and 26% of their mean size (mark 50%); the sign is right in 20, 20 and 20 of 20 (mark 80%). That passes. Scored again afterwards, with each polar cell's own permittivity: 20 changes are off by 24%, 26% and 26% of their mean size; the sign is right in 20, 19 and 20 of 20.", "1/ε with doping or alloying, in rutile, perovskites and MgO, where Al in rutile has only a sign, in r²SCAN+rVV10, PBEsol and the LDA: 7 changes are off by 132%, 122% and 136% of their mean size (mark 50%); the sign is right in 8, 5 and 7 of 10 (mark 80%). That misses. Scored again afterwards, with each polar cell's own permittivity: 7 changes are off by 62%, 72% and 63% of their mean size; the sign is right in 8, 6 and 7 of 10.", "The permittivity in a field has no check against measurements for such oxides.", "Undoped oxides' soft modes at room temperature, in r²SCAN+rVV10, PBEsol and the LDA: 11 values are off by a mean 17%, 27% and 15%, or with signs −14%, −27% and −9% (mark 15%). That misses.", "Undoped oxides' lattice constants at room temperature, in r²SCAN+rVV10, PBEsol and the LDA: 12 values are off by a mean 0.2%, 0.3% and 1.2%, or with signs −0.2%, −0.3% and −1.2% (mark 0.5%). That passes.", "Undoped oxides' optical permittivity, which for the first method is PBEsol's on its structure, in r²SCAN+rVV10, PBEsol and the LDA: 7 values are off by a mean 15%, 16% and 15%, or with signs 15%, 16% and 15% (mark 10%). That misses.", "Undoped oxides' gaps, mostly optical ones, in HSE06, the dielectric-dependent hybrid, r²SCAN+rVV10, PBEsol and the LDA: 18 values are off by a mean 8%, 6%, 29%, 42% and 40%, or with signs −2.6%, 3.0%, −29%, −42% and −40% (mark 10%); 11 changes are off by 38%, 20%, 38%, 48% and 43% of their mean size (mark 50%); the sign is right in 10, 11, 10, 9 and 10 of 11 (mark 80%). That passes.", "A ferroelectric cell's permittivity is that of one frozen domain. So a dopant or strain that makes it more polar can lower it here, and yet raise it at room temperature, by bringing the Curie point nearer. No such permittivity has a check against measurements.", "A finer k-mesh moved a soft mode's force constant by up to 0.1 eV/Å² in rutile, anatase and SrTiO₃, which is about 3% of a permittivity of 100, and 30% of one of 1,000. Equivalent axes can differ by as much. Four cases were repeated whole on finer meshes, which moved their gaps by under 1%.", "In the first 63 repeats in Quantum ESPRESSO, with other potentials, PBEsol's 1/ε differed by a median 3%. Soft crystals differed more: KTaO₃'s permittivity was about 330 here and 2,500 there, and BaO's 109 and 75.", "A doped cell is one arrangement, and not an average over them. So the arrangement, and the cell's shape, can decide the sign of a change, and of a trend with the share.", "The learned potential slightly favours polar forms. Of the first 135 cells that were searched again from another seed, two ended lower, by 1 and 4 meV per formula unit. "], "doubts": ["Some of these results are doubtful; see the notes after them."], "static_permittivity_along_a_b_c": {"r²SCAN+rVV10": [40.3, 25.8, 35.1], "PBEsol": [43.6, 29.5, 37.8], "LDA": [40.9, 28.9, 34.6]}, "mean_static_permittivity": {"r²SCAN+rVV10": 33.7, "PBEsol": 37.0, "LDA": 34.8}, "principal_static_permittivities": {"r²SCAN+rVV10": [25.1, 35.9, 40.3], "PBEsol": [28.6, 38.7, 43.6], "LDA": [28.2, 35.3, 40.9]}, "optical_permittivity_along_a_b_c": {"PBEsol on the r²SCAN+rVV10 structure": [4.9, 4.63, 4.78], "PBEsol": [4.91, 4.64, 4.8], "LDA": [4.94, 4.67, 4.82]}, "along a (the most polarisable axis in PBEsol)": {"static_permittivity's_numerical_range": {"r²SCAN+rVV10": [38.4, 42.5], "PBEsol": [41.4, 46.2], "LDA": [39.1, 43.0]}, "permittivity_between_fields_of_±1_MV_per_cm": {"r²SCAN+rVV10": 40.5, "PBEsol": 43.9, "LDA": 40.8}, "polarisation_gained_in_each_field_uC_per_cm2": {"r²SCAN+rVV10": [3.5, 3.5], "PBEsol": [3.8, 3.8], "LDA": [3.52, 3.52]}, "energy_stored_in_each_field_J_per_cm3": {"r²SCAN+rVV10": [1.75, 1.75], "PBEsol": [1.91, 1.91], "LDA": [1.76, 1.76]}}, "soft_mode_along_a_b_c_per_cm": {"r²SCAN+rVV10": [63, 202, 57], "PBEsol": [58, 190, 54], "LDA": [61, 197, 57]}, "its_share_of_the_ions'_permittivity": {"r²SCAN+rVV10": [0.18, 0.09, 0.18], "PBEsol": [0.14, 0.1, 0.23], "LDA": [0.13, 0.14, 0.18]}, "the_cell's_lowest_and_highest_optical_vibration_per_cm": {"PBEsol": [46, 821]}, "gap_eV": {"r²SCAN+rVV10": 4.08, "PBEsol": 3.58, "LDA": 3.61, "HSE06": 4.92, "dielectric-dependent hybrid": 5.34}, "dielectric-dependent_hybrid's_share_of_exact_exchange": 0.21, "space_group": {"r²SCAN+rVV10": "Pm, with a polar distortion", "PBEsol": "Pm, with a polar distortion", "LDA": "Pm, with a polar distortion"}, "a_b_c_A": {"r²SCAN+rVV10": [4.063, 4.064, 4.082], "PBEsol": [4.059, 4.06, 4.08], "LDA": [4.023, 4.026, 4.046]}, "angles_deg": {"r²SCAN+rVV10": [90.2, 90.0, 90.0], "PBEsol": [90.3, 90.0, 90.0], "LDA": [90.3, 90.0, 90.0]}, "volume_per_formula_unit_A3": {"r²SCAN+rVV10": 67.4, "PBEsol": 67.23, "LDA": 65.52}, "mean_polar_shift_of_Hf_along_a_b_c_A": {"r²SCAN+rVV10": [0.0, 0.019, -0.037], "PBEsol": [0.0, 0.02, -0.04], "LDA": [0.0, 0.019, -0.041]}, "polarisation_of_the_ions'_shifts_by_formal_charges_uC_per_cm2": {"r²SCAN+rVV10": 8.4, "PBEsol": 9.0, "LDA": 9.3}, "mean_angle_at_the_anions_that_join_octahedra_deg": {"r²SCAN+rVV10": 155.9, "PBEsol": 155.2, "LDA": 154.3}, "what_explains_them_in_r²SCAN+rVV10": {"by_element": {"Sr": {"mean_bond_A": 2.675, "shortest_bond_A": 2.487, "coordination": 8.3, "largest_shift_A": 0.2, "mean_PBEsol_born_charge_along_a_b_c_e": [2.53, 2.58, 2.61]}, "Bi": {"mean_bond_A": 2.362, "shortest_bond_A": 2.269, "coordination": 5.0, "largest_shift_A": 0.49, "mean_PBEsol_born_charge_along_a_b_c_e": [5.03, 3.43, 4.3]}, "Hf": {"mean_bond_A": 2.077, "shortest_bond_A": 2.006, "coordination": 5.9, "largest_shift_A": 0.11, "mean_PBEsol_born_charge_along_a_b_c_e": [5.7, 5.63, 5.54]}, "O": {"largest_shift_A": 0.53, "mean_PBEsol_born_charge_along_a_b_c_e": [-2.85, -2.7, -2.75]}}, "framework's_bonds": {"ideal": 48, "lost": 0, "new": 0}, "valence_edge": {"over_the_mean_potential_at_the_oxygen_cores_eV": 122.01, "elements'_shares": {"O": 0.8, "Bi": 0.16}}, "conduction_edge": {"over_the_mean_potential_at_the_oxygen_cores_eV": 126.09, "elements'_shares": {"Bi": 0.53, "O": 0.32, "Hf": 0.1, "Sr": 0.05}}}, "changes": {"from": "perovskite SrHfO₃, stress-free", "1000 over the mean static permittivity": {"r²SCAN+rVV10": -6.8, "PBEsol": -6.2, "LDA": -7.3, "methods_agree_on_the_sign": "yes"}, "the permittivity between fields of ±1 MV/cm along the most polarisable axis": {"r²SCAN+rVV10": 12.4, "PBEsol": 12.5, "LDA": 11.6, "methods_agree_on_the_sign": "yes"}, "the gap, in eV": {"r²SCAN+rVV10": -0.7, "PBEsol": -0.6, "LDA": -0.53, "HSE06": -0.94, "dielectric-dependent hybrid": -1.05, "methods_agree_on_the_sign": "yes"}}, "r²SCAN+rVV10_structure": {"cell_A": [[8.126, 0.0, 0.0], [0.0, 8.128, -0.011], [0.0, -0.011, 8.164]], "fractional_positions": {"Sr": "0.0000 0.9981 0.4924; 0.0000 0.5033 0.5109; 0.5000 0.0077 0.9827; 0.5000 0.0140 0.4840; 0.5000 0.5090 0.0003", "Bi": "0.0000 0.4388 0.9938; 0.5000 0.5530 0.4835", "Hf": "0.2506 0.2507 0.2515; 0.2505 0.2463 0.7448; 0.2439 0.7545 0.2415; 0.2436 0.7528 0.7552; 0.7494 0.2507 0.2515; 0.7495 0.2463 0.7448; 0.7561 0.7545 0.2415; 0.7564 0.7528 0.7552", "O": "0.1967 0.2407 0.9992; 0.0000 0.2789 0.2927; 0.2424 0.0005 0.2973; 0.2914 0.2842 0.5012; 0.0000 0.2280 0.6964; 0.2948 0.9983 0.7215; 0.2942 0.7744 0.9994; 0.0000 0.7311 0.2716; 0.2769 0.5014 0.2204; 0.2562 0.7024 0.5028; 0.0000 0.7854 0.7227; 0.1950 0.4988 0.7887; 0.8033 0.2407 0.9992; 0.5000 0.2204 0.2021; 0.7576 0.0005 0.2973; 0.7086 0.2842 0.5012; 0.5000 0.2749 0.8015; 0.7052 0.9983 0.7215; 0.7058 0.7744 0.9994; 0.5000 0.7600 0.2900; 0.7231 0.5014 0.2204; 0.7438 0.7024 0.5028; 0.5000 0.6876 0.7282; 0.8050 0.4988 0.7887"}}, "notes_on_the_results": {"doubts": ["In r²SCAN+rVV10, PBEsol and the LDA the cell is polar, so its permittivity may be a frozen ferroelectric's, and far from that at room temperature."]}, "run_times": ["a search with the learned potential PET-MAD (39 atoms): 235 s on 16 vCPUs (AMD EPYC).", "a search with the learned potential PET-MAD (39 atoms): 402 s on 32 vCPUs (AMD EPYC).", "PBEsol relaxation in VASP, 7 runs (39 atoms): 195 to 627 s each on 32 vCPUs (AMD EPYC, Intel Xeon).", "PBEsol forces on displaced atoms in VASP, 8 runs (39 atoms): 1,619 to 2,274 s each on 32 vCPUs (AMD EPYC, Intel Xeon).", "r²SCAN+rVV10 relaxation in VASP, 2 runs (39 atoms): 785 to 1,503 s each on 32 vCPUs (AMD EPYC, Intel Xeon).", "PBEsol permittivity and Born charges by perturbation theory in VASP, 2 runs (39 atoms): 1,999 to 3,711 s each on 32 vCPUs (AMD EPYC, Intel Xeon).", "r²SCAN+rVV10 forces on displaced atoms in VASP, 8 runs (39 atoms): 814 to 1,450 s each on 32 vCPUs (AMD EPYC, Intel Xeon).", "r²SCAN+rVV10 relaxation under constant forces in VASP, 2 runs (39 atoms): 1,660 to 2,057 s each on 32 vCPUs (AMD EPYC).", "r²SCAN+rVV10 levels on a fine mesh in VASP (39 atoms): 712 s on 32 vCPUs (AMD EPYC).", "PBEsol relaxation under constant forces in VASP (39 atoms): 394 s on 32 vCPUs (AMD EPYC).", "PBEsol levels on a fine mesh in VASP, 2 runs (39 atoms): 457 to 605 s each on 32 vCPUs (AMD EPYC, Intel Xeon).", "LDA relaxation in VASP (39 atoms): 960 s on 32 vCPUs (AMD EPYC).", "LDA forces on displaced atoms in VASP, 2 runs (39 atoms): 1,375 to 1,563 s each on 32 vCPUs (AMD EPYC, Intel Xeon).", "LDA permittivity and Born charges by perturbation theory in VASP (39 atoms): 2,576 s on 32 vCPUs (Intel Xeon).", "LDA relaxation under constant forces in VASP (39 atoms): 411 s on 32 vCPUs (AMD EPYC).", "LDA levels on a fine mesh in VASP (39 atoms): 539 s on 32 vCPUs (AMD EPYC).", "HSE06 single point in VASP (39 atoms): 1,353 s on 32 vCPUs (Intel Xeon).", "dielectric-dependent hybrid single point in VASP (39 atoms): 1,185 s on 32 vCPUs (AMD EPYC)."]}